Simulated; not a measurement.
{"film": "Ru", "face": "Ru(10-11)", "precursor": "Ru(EtCp)(dmpd)", "co_reactants": ["O2", "H2"], "abbreviations": {"dmpd": "2,4-dimethylpentadienyl, C7H11", "Hdmpd": "2,4-dimethyl-1,3-pentadiene, C7H12", "EtCpH": "1-ethylcyclopentadiene, C7H10", "EtCp": "ethylcyclopentadienyl, C7H9"}, "about": "A calculated cycle of thermal atomic layer deposition (ALD), in growth on one face of the film itself, so it says nothing of nucleation on another material. Its values are calculated, and use a measurement only where they say so. The precursor and the process may never have been tried, and volatility wasn't calculated. * marks an adsorbed species, (g) a gas and (s) a solid. Formulas show which atoms are joined, and no multiple bonds.", "caveat": "In rev-vdW-DF2's tests of this slab with Cl, CO and an adatom, a finer k-mesh than the energies' moved an energy of adsorption by up to 0.02 eV (1.0%), a wider cell (where the site was the same) by 0.008 eV (0.4%), and more held layers by 0.09 eV (4.8%), where the percentages are of those energies' mean size.", "series": ["Thermal ALD on Ru(10-11) with O2 and then H2, in which the metal's precursor changes", "Thermal ALD on Ru(10-11) from Ru(EtCp)(dmpd), in which the co-reactant changes", "Thermal ALD from Ru(EtCp)(dmpd) and O2 and then H2, in which the film or its face changes"], "conditions": "Ru(EtCp)(dmpd) at 10 Pa for 2 s, then O2 at 100 Pa for 10 s, then H2 at 100 Pa for 10 s, each followed by 5 s in vacuum.", "method": {"slab": "The slab was cut from the crystal at rev-vdW-DF2's lattice (a = 2.711, c = 4.276 Å), and is 6.5 Å thick, with its lowest 50% of atoms held. In rev-vdW-DF2 its surface energy is 10% above that of the lowest face that was tried, (0001).", "dft": "Plane-wave PAW DFT in our DFT code. Each adsorbed fragment and each step was calculated alone on a slab about 11 to 14 Å wide. Learned potentials proposed poses and paths, and rev-vdW-DF2 gave the structures and the adsorbates' harmonic vibrations. r²SCAN+rVV10, optB88-vdW and RPBE are single points on those. optB88-vdW is close kin to rev-vdW-DF2, so their agreement shows little. RPBE has no dispersion, and can leave a molecule unbound on those structures, which acts as a false barrier to its landing, so its kinetics means little for bulky precursors.", "network": "The steps were listed by rule: the loss of each ligand, the scissions of small fragments, chosen transfers of H and of ligands, and the ways to volatile products. A step outside that list may be faster. A metal complex or silane that any of our cycles doses is taken only in the pose in which it lands, even where a step makes it on the face. Some have a form that is lower by 0.2 to about 2 eV, so such a step can be far too slow. A larger ligand breaks down only by the one or two routes that a rough search with the learned potential PET-MAD found easiest, and takes H in one order. That choice matters: for one Ru precursor, adding other cycles' carbon fragments cut the growth 7 to 600 times, and the precursor's own deposition thousands of times.", "rates": "Harmonic transition-state theory, on the adsorbates' own modes less a saddle's lowest, with those under 50 cm⁻¹ raised to that, and ideal gases with their full entropy. There's no tunnelling, and equivalent paths count once. Diffusion and a molecule's landing in its adsorbed state are assumed to have no barrier. An atom joins or leaves a solid, with no barrier, as a bare adatom. On a flat face a lone one usually lies well above the solid, so the last ligand may leave more easily at a real step or island. A metal atom can also do so with one of the face's O, as at a kink, and in a further run with one halogen. Either can give etching, which may or may not be real. Where DFT's layers of a compound film's own elements, or of Al or Zn, gather into islands, atoms also pass straight between those and the solids, which can speed etching as well as growth, though a step's values are a lone adatom's. Other atoms first have to leave theirs.", "simulation": "Our own mean-field rate equations, with 15 sites a nm² and nothing fitted to measurements, ran from the clean face for up to 100 cycles. Residues can go on building up for thousands, so even a growth that isn't marked as still changing may later fall, or stop. By-products never return, one with a metal, Si or B but no C or H leaves no faster than its vapour pressure in that functional allows (where it isn't also a reactant, and the calculated solids and 100 Pa of O2 can make it up; RPBE's is often many powers of ten above the others', and can give false etching), and the face keeps its structure. In a cycle, residues stay on top and block the face, and a solid that their chemical potentials favour is only noted. The precursor was also run by itself, on the steps that all its cycles on this face share, and once more with its metal's carbides, nitrides, oxides and phosphides free to grow and one atomic layer of the film within reach. Any carbon of its own can also become graphite, with no barrier, in a third such run, and in no other. In those three its own O, and its N except on a nitride, are crowded as its other fragments are. No other solid has a surface of its own, so the model can miss the growth of an oxide that ends a real window. The cycles ended sooner only where they repeated exactly, or were very slow to integrate. Any others are marked as still changing if their deposit varied by over 5% plus 0.005 atoms a nm² in the last 30, unless they swing. A swing's mean can depend on the time steps. Bare foreign adatoms that are under 1e-20 a site name no solid, unless the face also holds islands of them, or bare carbon chains.", "crowding": "A fragment's binding weakens as in DFT's layers of it, or of one with the same two or more atoms other than H, and steeply beyond the densest, which a small cell can make too sharp for a large ligand. Any other, and NH3, is raised by the layer's spreading pressure times its van der Waals footprint, and if it's volatile by at most its binding. Any attraction in DFT's layers is left out, unless single atoms gather into islands. A gas with a calculated vapour pressure counts as volatile above 1e-4 Pa, a sharp switch that can itself start or stop the growth. Only this cycle's own layers lend their curves, so another cycle on this face may crowd the same fragment differently. A molecule that may lie on top of the layer takes almost no room, so one that evaporates slowly can pile up past a layer. A metal complex's saddle is raised as its reactants are, and any other by the mean of its two sides. There are no hydrogen bonds between unlike species, so NH3 and H2O are hindered too much. In 5678 of our rev-vdW-DF2 calculations of a fragment or a saddle in a layer of another, made after this rule was chosen, the mean rise was 0.52 eV, and 0.80 eV by this rule, whose mean error was 0.50 eV (77% of the rises' mean size). 40% of those layers were of O, CO, Cl or F, and 75% on pure metals. A full layer can jam, since a step's products need their whole size in it, which can give a false lack of growth. Growth can be very sensitive to those sizes: making one residue 7% smaller cut one cycle's a hundredfold, and giving fragments that differ only in H their own sizes, in place of one, moved some onsets by over 200 K, in several functionals alike. The model also assumes that H crowds only H, that bare metal atoms crowd only each other, that a co-reactant's own O, N, halogen, Si, B, Al or Zn species crowd only each other (but for O beside a halide or oxide precursor), and that all the rest crowd each other. In DFT's layers those groups do crowd each other. The assumption stands in for a real layer's defects and for reactions on top of it, so the groups' amounts can add up to more than a real face holds. One further run has a single group. Where a layer was calculated in two cells, and its lone fragment binds more strongly in the wider one than in the narrower, that gain is left out, as is any smaller repulsion. Here an adsorbed metal atom with two or more O and nothing else is crowded as those O are, since by its footprint it would take the place of a layer of O. DFT's few cells of such oxides among O crowd them less than that, so their escape may be underestimated."}, "checks_against_measurements": ["This model missed our pass mark against published processes (70% of each outcome right, and temperatures within 50 K, better than guessing their median and 75% in order). So did an earlier version, whose cases guided its changes. It ran at its own doses, on flat faces, and is fitted to no case, but wasn't built blind to any. Growth counted, self-limited or not, at any temperature that the paper tried, unless one foreign solid stayed favoured. The figures are rev-vdW-DF2's. Its new cases are too few for a pass. Of 6 processes that grew the metal, it grew it in 3, but all of those are just old cases with one more dose. In 6 that grew an oxide or a nitride, it grew no metal, but nothing else either. For 7 precursors, its temperatures of decomposition were a mean 219 K from the published ones (42% of the absolute temperature; +162 K with its sign), or 120 K (23%; +40 K) if their carbon can become graphite, against 85 K for guessing their median. Many of the published ones are only upper bounds, and one is disputed. On the old cases, which are no test of the changes, it grew the metal in 19 of the 24 that did (RPBE in 4, and rev-vdW-DF2 in 2 if every adsorbate crowds every other), and wrongly in 3 of the 11 that didn't. It was off by 78 K (16%; +58 K) in 18 lowest reported temperatures of growth, against 47 K for guessing, and by 267 K (50%; +255 K) in 8 of decomposition, or 126 K (24%; +37 K) with graphite, against 86 K. Temperatures outside 50 to 650 °C count as those ends, and without graphite 9 of the 15 precursors didn't decompose below 650 °C. Most of the processes that grew the metal burn the ligands of Ru, Rh or Ir, and none confirms the model's growth from a chloride, or of a silicide or an aluminide.", "The model also missed our pass mark on published processes for Co, Cu, Ni, Pt, W and four nitrides, with no silicide or aluminide among them. They were listed beforehand, but the model was then changed after runs on closely related cycles, and a few weren't calculated. In rev-vdW-DF2 it grew the metal in 13 of 15 that did (7 if every adsorbate crowds every other, and 4 in RPBE), though two of those were only a Cu precursor's own decomposition. The count stayed at 13 until more of nitrogen's steps were added, which made it 14, but that came after these results had been seen, so the gain is no test. It grew the metal in just 2 of 12 more that had been set aside as poorer tests. It grew a conducting nitride in 2 of 10 that did, and only from 450 °C. Of 28 that gave an oxide, another nitride or nothing, it wrongly grew the conductor in 11 (4 with that crowding), and nothing in 14. With O₂ or O₃ as the only co-reactant, all 12 processes of Co, Cu, Ni and W really gave oxides, but it gave the metal in 7. It was off by a mean 122 K (23% of the absolute temperature; +89 K with its sign) in 11 lowest reported temperatures of growth, most of all on the nitrides, against 79 K for guessing their median. In 11 temperatures of decomposition, many only bounds and none on Cu or Ni, it was off by 264 K (51%; +264 K), or 135 K (26%; +84 K) with graphite, against 66 K. Those figures count as 650 °C the 2 that didn't grow below that, and the 7 that didn't decompose (1 with graphite).", "Against the tabulated enthalpies of 26 whole reactions of 12 precursors (halides, carbonyls and RuO₄), for each molecule of precursor, the mean absolute error was 1.57 eV (47% of the mean size) in rev-vdW-DF2, 1.59 (47%) in r²SCAN+rVV10, 1.94 (57%) in optB88-vdW and 1.76 (52%) in RPBE. Every one was too far uphill in every method, so the methods' spread doesn't show this error. VASP repeated three of them in all but RPBE, and was a further 0.05 to 0.36 eV uphill (2% to 13% of the error). In rev-vdW-DF2, 93 differences between them of over 0.3 eV (5.1 on average) were 15% off, and 95% had the right sign. So rev-vdW-DF2 missed our pass mark (0.5 eV and 15%). For 3 that burn two precursors' ligands, the mean absolute error was 5.53 eV (8.9% of the mean size) in rev-vdW-DF2, 4.46 (7.1%) in r²SCAN+rVV10, 5.67 (9.1%) in optB88-vdW and 4.88 (7.8%) in RPBE. So rev-vdW-DF2 missed our pass mark (the same).", "Against 15 barriers of small molecules on Ru, Rh, Ir and NiAl, derived from measurements (three are those of functionals that match molecular beams, one of them RPBE), the mean absolute error was 0.41 eV (46% of the mean size) in rev-vdW-DF2, 0.50 (55%) in r²SCAN+rVV10, 0.35 (39%) in optB88-vdW and 0.16 (18%) in RPBE. On average rev-vdW-DF2 put the 7 from the gas 0.56 eV (77%) too low, the 5 splittings on the surface 0.29 eV (31%) too low and the 3 recombinations 0.28 eV (22%) too high. In rev-vdW-DF2, 29 differences between them of over 0.2 eV (0.87 on average) were 58% off, and 86% had the right sign. So rev-vdW-DF2 missed our pass mark (0.2 eV and 25%, with differences under 50% off and 85% right in sign). RPBE met it. Trends between faces are barely tested. No measured case had a halogen, a precursor or a large ligand, or was on Mo or a silicide.", "Against 9 binding energies of H, O and small molecules on Ru, Rh and Ir, derived from measurements, the mean absolute error was 0.33 eV (29% of the mean size) in rev-vdW-DF2, 0.49 (43%) in r²SCAN+rVV10, 0.33 (29%) in optB88-vdW and 0.29 (25%) in RPBE. In rev-vdW-DF2, all of them were too strong. RPBE's error is mostly that of NH₃ and two alkanes, which it binds too weakly or not at all. In rev-vdW-DF2, 7 differences between them of over 0.2 eV (0.61 on average) were 25% off, and 100% had the right sign. So rev-vdW-DF2 missed our pass mark (0.2 eV and 25%, with differences under 50% off and 85% right in sign). Trends between faces are barely tested. No measured case had a halogen, a precursor or a large ligand, or was on Mo or a compound."], "this_network": {"fragments": 122, "steps": {"with a saddle": 202, "with no saddle on their lowest proposed path": 3, "with an estimated top": 10}, "layers": 12}, "how_steps_are_given": "Each functional's list is the reaction energy and the barrier (electronic, in eV), and log10 of the rate constant per second at 200, 300 and 400 °C. All are for the bare face, and count from reactants that lie apart, so crowding changes them. A rate is the constant times each reactant's coverage, and a landing's is for one site at its dose's pressure. The bonds and the prefactor are rev-vdW-DF2's, and the prefactor goes with the electronic barrier at 300 °C. The lists of fastest steps rank only scissions, chosen transfers and desorption, and not additions or most other reverse steps, which may be faster.", "cycle": {"simulation": "rev-vdW-DF2's at 300 °C", "outcome": "self-limited growth", "its last cycle's balance for each Ru atom, to two figures, without traces but with side reactions, which an endless supply of gas can make huge": "Ru(EtCp)(dmpd)(g) + 5.2 H2(g) + 22 O2(g) → Ru(s) + 14 CO2(g) + 15 H2O(g)", "route": "One closed route along that cycle's net flows, for one unit of Ru. Others run beside it, so its net reaction needn't be the balance. On balance this route takes up no H2.", "net": {"reaction": "Ru(EtCp)(dmpd)(g) + 19 O2(g) → Ru(s) + 14 CO2(g) + 10 H2O(g)", "electronic energy, and free energy at 200, 300 and 400 °C with each gas at 1 bar, in eV": {"rev-vdW-DF2": [-78.53, -80.5, -81.0, -81.51], "r²SCAN+rVV10": [-77.64, -79.61, -80.11, -80.63], "optB88-vdW": [-78.51, -80.48, -80.98, -81.5], "RPBE": [-77.59, -79.56, -80.06, -80.57]}, "agreement": "The functionals agree on the sign at 300 °C, where they differ by up to 0.94 eV, or 1% of its mean size.", "by_other_methods": {"about": "Enthalpy at 298 K, partly from measurement. The gases and the solid's free atoms are in each method, in Gaussians, with rev-vdW-DF2's vibrations. The atoms condense by their elements' measured enthalpies of sublimation (CRC Handbook, 2000), and a compound forms from its elements in rev-vdW-DF2. It has no spin–orbit coupling, whose lowering of a heavy atom would put deposition further downhill. No rate or simulation uses it. Against the tabulated enthalpies of 12 reductions of gaseous halides and oxides by H₂, the mean absolute error was 0.46 eV (20% of the mean size) in ωB97M-V, 0.55 (23%) in ωB97M(2) and 0.35 (15%) in CCSD(T). So ωB97M-V missed our pass mark (0.5 eV and 15%). On the 26 reactions by which the slabs' methods were checked, the mean absolute error was 0.72 eV (21% of the mean size) in ωB97M-V, 0.85 (25%) in ωB97M(2) and 0.32 (9.4%) in CCSD(T). On the 3 that burn ligands, the mean absolute error was 1.68 eV (2.7% of the mean size) in ωB97M-V, 1.68 (2.7%) in ωB97M(2) and 0.32 (2.1%) in CCSD(T) (on the 1 that gave a value). No scored case had Rh or Ir.", "enthalpy_at_25_°C_eV": {"CCSD(T)": -83.07, "ωB97M-V": -81.91, "ωB97M(2)": -81.55}}}, "doses": [{"dose": "Ru(EtCp)(dmpd)", "sum": "Ru(EtCp)(dmpd)(g) → Ru(s) + CCHCHC* + 9 H2(g) + 10 C*", "steps": [{"step": "Ru(EtCp)(dmpd)(g) → Ru(EtCp)(dmpd)*", "rev-vdW-DF2": [-1.8, 0.0, 3.7, 3.6, 3.6], "r²SCAN+rVV10": [-2.29, 0.0, 3.7, 3.6, 3.6], "optB88-vdW": [-1.74, 0.0, 3.7, 3.6, 3.6], "RPBE": [0.75, 0.75, -8.8, -7.5, -6.5]}, {"step": "Ru(EtCp)(dmpd)* → Ru(cyclo[C(CHCH3)CHCHCHCH])(dmpd)* + H*", "rev-vdW-DF2": [-3.06, 0.34, 10.5, 10.9, 11.2], "r²SCAN+rVV10": [-3.33, 0.36, 10.3, 10.8, 11.1], "optB88-vdW": [-2.86, 0.5, 8.8, 9.5, 10.0], "RPBE": [-1.83, 0.3, 10.9, 11.2, 11.5], "bonds_at_the_saddle": "C–H 1.47 Å", "log10_prefactor": 13.9}, {"step": "Ru(cyclo[C(CHCH3)CHCHCHCH])(dmpd)* → Ru(dmpd)* + cyclo[C(CHCH3)CHCHCHCH]*", "rev-vdW-DF2": [-1.03, 0.37, 9.7, 10.2, 10.6], "r²SCAN+rVV10": [-1.13, 9.2, 9.8, 10.2], "optB88-vdW": [-0.98, 0.45, 8.8, 9.4, 9.9], "RPBE": [-1.15, 9.2, 9.8, 10.2], "bonds_at_the_saddle": "Ru–C 2.52 Å", "log10_prefactor": 13.4}, {"step": "Ru(dmpd)* → Ru* + dmpd*", "note": "Its lowest proposed path had no saddle. Any further barrier is the height of a pose on that path over the lowest one.", "rev-vdW-DF2": [-0.09, 9.2, 9.9, 10.4], "r²SCAN+rVV10": [-0.05, 0.47, 8.6, 9.4, 9.9], "optB88-vdW": [0.02, 0.47, 8.7, 9.4, 10.0], "RPBE": [0.01, 0.58, 7.5, 8.4, 9.1], "log10_prefactor": 13.5}, {"step": "dmpd* → CH3C(CH2)CC(CH2)CH3* + H*", "rev-vdW-DF2": [0.29, 11.2, 11.5, 11.8], "r²SCAN+rVV10": [-0.45, 0.31, 10.9, 11.4, 11.7], "optB88-vdW": [-0.39, 0.34, 10.7, 11.2, 11.5], "RPBE": [-0.42, 0.33, 10.8, 11.2, 11.6], "bonds_at_the_saddle": "C–H 1.63 Å", "log10_prefactor": 14.1}, {"step": "CH3C(CH2)CC(CH2)CH3* → CH3C(CH)CC(CH2)CH3* + H*", "rev-vdW-DF2": [-0.51, 0.24, 11.6, 11.9, 12.2], "r²SCAN+rVV10": [-0.66, 0.24, 11.6, 11.9, 12.1], "optB88-vdW": [-0.36, 0.27, 11.3, 11.7, 11.9], "RPBE": [-0.45, 0.27, 11.3, 11.7, 11.9], "bonds_at_the_saddle": "C–H 1.58 Å", "log10_prefactor": 14.0}, {"step": "CH3C(CH)CC(CH2)CH3* → CH3C(CH)CC(CH)CH3* + H*", "rev-vdW-DF2": [-0.42, 0.43, 10.0, 10.7, 11.1], "r²SCAN+rVV10": [-0.48, 0.47, 9.6, 10.3, 10.8], "optB88-vdW": [-0.37, 0.46, 9.7, 10.4, 10.9], "RPBE": [0.5, 9.3, 10.1, 10.6], "bonds_at_the_saddle": "C–H 1.54 Å", "log10_prefactor": 14.5}, {"step": "CH3C(CH)CC(CH)CH3* → CH3C(C)CC(CH)CH3* + H*", "rev-vdW-DF2": [-0.3, 0.63, 8.2, 9.1, 9.8], "r²SCAN+rVV10": [-0.34, 0.67, 7.8, 8.8, 9.5], "optB88-vdW": [-0.24, 0.67, 7.7, 8.8, 9.5], "RPBE": [-0.24, 0.7, 7.4, 8.5, 9.3], "bonds_at_the_saddle": "C–H 1.66 Å", "log10_prefactor": 14.7}, {"step": "cyclo[C(CHCH3)CHCHCHCH]* → cyclo[C(CHCH2)CHCHCHCH]* + H*", "rev-vdW-DF2": [-0.44, 0.32, 10.7, 11.1, 11.4], "r²SCAN+rVV10": [-0.5, 0.31, 10.8, 11.2, 11.5], "optB88-vdW": [-0.39, 9.7, 10.3, 10.7], "RPBE": [-0.25, 0.45, 9.3, 9.9, 10.4], "bonds_at_the_saddle": "C–H 1.48 Å", "log10_prefactor": 13.9}, {"step": "cyclo[C(CHCH2)CHCHCHCH]* → cyclo[C(CHCH)CHCHCHCH]* + H*", "rev-vdW-DF2": [-0.28, 0.42, 9.8, 10.4, 10.8], "r²SCAN+rVV10": [-0.37, 0.43, 9.7, 10.3, 10.8], "optB88-vdW": [-0.18, 0.47, 9.3, 10.0, 10.5], "RPBE": [-0.22, 0.47, 9.3, 10.0, 10.5], "bonds_at_the_saddle": "C–H 1.63 Å", "log10_prefactor": 14.1}, {"step": "CH3C(C)CC(CH)CH3* → CH3C(C)CH* + CH3CC*", "rev-vdW-DF2": [-0.5, 0.79, 5.6, 7.0, 8.0], "r²SCAN+rVV10": [-0.58, 0.81, 5.4, 6.8, 7.8], "optB88-vdW": [0.89, 4.6, 6.1, 7.2], "RPBE": [-0.58, 0.91, 4.3, 5.9, 7.1], "bonds_at_the_saddle": "C–C 1.92 Å", "log10_prefactor": 13.9}, {"step": "cyclo[C(CHCH)CHCHCHCH]* → cyclo[C(CHC)CHCHCHCH]* + H*", "rev-vdW-DF2": [-0.42, 0.4, 10.0, 10.6, 11.0], "r²SCAN+rVV10": [-0.48, 0.4, 10.1, 10.6, 11.0], "optB88-vdW": [-0.33, 0.46, 9.3, 10.0, 10.5], "RPBE": [-0.38, 0.44, 9.5, 10.2, 10.7], "bonds_at_the_saddle": "C–H 1.61 Å", "log10_prefactor": 14.1}, {"step": "cyclo[C(CHC)CHCHCHCH]* → CHCHCHCHCCHC*", "rev-vdW-DF2": [0.11, 0.82, 5.0, 6.3, 7.3], "r²SCAN+rVV10": [0.05, 0.84, 4.7, 6.1, 7.1], "optB88-vdW": [0.16, 0.9, 4.1, 5.6, 6.7], "RPBE": [0.21, 0.91, 4.0, 5.5, 6.6], "bonds_at_the_saddle": "C–C 1.87 Å", "log10_prefactor": 13.5}, {"step": "CHCHCHCHCCHC* → CCHCHCHCCHC* + H*", "rev-vdW-DF2": [-0.68, 0.22, 12.1, 12.4, 12.6], "r²SCAN+rVV10": [-0.8, 0.2, 12.4, 12.6, 12.7], "optB88-vdW": [-0.57, 0.32, 11.0, 11.5, 11.8], "RPBE": [-0.68, 0.25, 11.8, 12.1, 12.3], "bonds_at_the_saddle": "C–H 1.46 Å", "log10_prefactor": 14.3}, {"step": "CCHCHCHCCHC* → CCHCCHCHCC* + H*", "rev-vdW-DF2": [0.11, 0.89, 5.3, 6.7, 7.8], "r²SCAN+rVV10": [0.07, 0.88, 5.4, 6.8, 7.8], "optB88-vdW": [0.15, 0.95, 4.7, 6.2, 7.3], "RPBE": [0.16, 0.98, 4.3, 5.9, 7.0], "bonds_at_the_saddle": "C–H 1.69 Å", "log10_prefactor": 14.5}, {"step": "CCHCCHCHCC* → CHCCHCHCC* + C*", "rev-vdW-DF2": [-0.64, 0.95, 3.9, 5.6, 6.8], "r²SCAN+rVV10": [-0.74, 0.95, 3.9, 5.6, 6.8], "optB88-vdW": [-0.55, 1.06, 2.8, 4.7, 6.0], "RPBE": [-0.55, 0.97, 3.7, 5.4, 6.6], "bonds_at_the_saddle": "C–C 1.79 Å", "log10_prefactor": 13.9}, {"step": "CHCCHCHCC* → CCHCHCC* + CH*", "rev-vdW-DF2": [-0.53, 0.98, 3.7, 5.5, 6.8], "r²SCAN+rVV10": [-0.61, 1.02, 3.3, 5.2, 6.5], "optB88-vdW": [-0.51, 1.03, 3.2, 5.0, 6.4], "RPBE": [-0.65, 0.9, 4.6, 6.2, 7.4], "bonds_at_the_saddle": "C–C 1.86 Å", "log10_prefactor": 14.1}, {"step": "CH3C(C)CH* → CH3CC* + CH*", "rev-vdW-DF2": [-0.68, 0.59, 7.0, 8.0, 8.8], "r²SCAN+rVV10": [-0.74, 0.63, 6.6, 7.7, 8.5], "optB88-vdW": [-0.68, 0.64, 6.5, 7.6, 8.4], "RPBE": [-0.66, 0.66, 6.3, 7.4, 8.2], "bonds_at_the_saddle": "C–C 1.84 Å", "log10_prefactor": 13.2}, {"step": "CCHCHCC* → CCHCHC* + C*", "rev-vdW-DF2": [-1.15, 0.76, 5.2, 6.5, 7.5], "r²SCAN+rVV10": [-1.35, 0.71, 5.7, 7.0, 7.9], "optB88-vdW": [-0.95, 0.93, 3.5, 5.1, 6.3], "RPBE": [-0.91, 0.91, 3.6, 5.2, 6.4], "bonds_at_the_saddle": "C–C 1.83 Å", "log10_prefactor": 13.3}, {"step": "CH3CC* → CH3C* + C*", "times": "2", "rev-vdW-DF2": [-0.88, 0.58, 7.5, 8.5, 9.3], "r²SCAN+rVV10": [-1.04, 0.55, 7.8, 8.8, 9.5], "optB88-vdW": [-0.75, 0.69, 6.4, 7.6, 8.5], "RPBE": [-0.71, 0.67, 6.7, 7.8, 8.7], "bonds_at_the_saddle": "C–C 1.88 Å", "log10_prefactor": 13.7}, {"step": "CH3C* → CH2C* + H*", "times": "2", "rev-vdW-DF2": [0.04, 0.61, 7.1, 8.0, 8.7], "r²SCAN+rVV10": [-0.03, 0.6, 7.2, 8.1, 8.8], "optB88-vdW": [0.12, 0.67, 6.4, 7.5, 8.2], "RPBE": [0.21, 0.72, 5.9, 7.1, 7.9], "bonds_at_the_saddle": "C–H 1.66 Å", "log10_prefactor": 13.4}, {"step": "CH2C* → CHC* + H*", "times": "2", "rev-vdW-DF2": [-0.31, 0.39, 10.2, 10.7, 11.1], "r²SCAN+rVV10": [0.37, 10.4, 10.9, 11.2], "optB88-vdW": [-0.2, 0.46, 9.4, 10.0, 10.5], "RPBE": [-0.21, 0.46, 9.4, 10.1, 10.5], "bonds_at_the_saddle": "C–H 1.52 Å", "log10_prefactor": 14.1}, {"step": "CHC* → CH* + C*", "times": "2", "rev-vdW-DF2": [-1.05, 0.52, 7.7, 8.6, 9.2], "r²SCAN+rVV10": [-1.2, 0.52, 7.7, 8.6, 9.2], "optB88-vdW": [-0.97, 0.58, 7.0, 8.1, 8.8], "RPBE": [-0.96, 0.55, 7.3, 8.3, 9.0], "bonds_at_the_saddle": "C–C 1.92 Å", "log10_prefactor": 13.2}, {"step": "CH* → C* + H*", "times": "4", "rev-vdW-DF2": [-0.12, 0.9, 5.1, 6.6, 7.6], "r²SCAN+rVV10": [-0.23, 0.88, 5.3, 6.8, 7.8], "optB88-vdW": [-0.03, 1.01, 4.0, 5.7, 6.8], "RPBE": [-0.03, 0.97, 4.4, 6.0, 7.1], "bonds_at_the_saddle": "C–H 1.47 Å", "log10_prefactor": 14.5}, {"step": "2 H* → H2*, with no saddle by assumption", "times": "9", "note": "Many starts of H2* fell apart as they relaxed on the learned potential PET-MAD, so the simulation lets it split and rejoin with no saddle, beside any path that has one. DFT didn't test that.", "reaction_energy_eV": {"rev-vdW-DF2": 0.81, "r²SCAN+rVV10": 0.92, "optB88-vdW": 0.74, "RPBE": 0.74}}, {"step": "H2* → H2(g)", "times": "9", "rev-vdW-DF2": [0.53, 0.53, 9.0, 9.9, 10.5], "r²SCAN+rVV10": [0.68, 0.68, 7.4, 8.6, 9.4], "optB88-vdW": [0.47, 0.47, 9.6, 10.4, 10.9], "RPBE": [0.32, 0.32, 11.3, 11.8, 12.1], "log10_prefactor": 14.6}, {"step": "Ru* → Ru(s)", "reaction_energy_eV": {"rev-vdW-DF2": -0.82, "r²SCAN+rVV10": -0.86, "optB88-vdW": -0.75, "RPBE": -0.7}}]}, {"dose": "O2", "sum": "CCHCHC* + 19 O2(g) + 10 C* → 14 CO2(g) + H2O(g) + 9 O*", "steps": [{"step": "CCHCHC* → 2 CHC*", "rev-vdW-DF2": [0.2, 1.47, -1.1, 1.5, 3.4], "r²SCAN+rVV10": [0.11, 1.52, -1.6, 1.1, 3.0], "optB88-vdW": [0.28, 1.5, -1.4, 1.2, 3.1], "RPBE": [0.21, 1.53, -1.7, 1.0, 2.9], "bonds_at_the_saddle": "C–C 2.02 Å", "log10_prefactor": 14.5}, {"step": "O2(g) → O2*", "times": "19", "rev-vdW-DF2": [-2.42, 0.0, 5.2, 5.1, 5.1], "r²SCAN+rVV10": [-2.37, 0.0, 5.2, 5.1, 5.1], "optB88-vdW": [-2.47, 0.0, 5.2, 5.1, 5.1], "RPBE": [-1.76, 0.0, 5.2, 5.1, 5.1]}, {"step": "CHC* → CH* + C*", "times": "2", "values": "as above"}, {"step": "O2* → 2 O*, with no saddle by assumption", "times": "19", "note": "Many starts of O2* fell apart as they relaxed on the learned potential PET-MAD, so the simulation lets it split and rejoin with no saddle, beside any path that has one. DFT didn't test that.", "reaction_energy_eV": {"rev-vdW-DF2": -3.86, "r²SCAN+rVV10": -4.11, "optB88-vdW": -3.81, "RPBE": -3.61}}, {"step": "CH* + O* → HCO*", "times": "2", "rev-vdW-DF2": [1.33, 1.9, -7.3, -3.7, -1.2], "r²SCAN+rVV10": [1.44, 2.04, -8.8, -5.0, -2.3], "optB88-vdW": [1.26, 1.81, -6.4, -3.0, -0.6], "RPBE": [1.3, 1.89, -7.3, -3.7, -1.2], "bonds_at_the_saddle": "C–O 1.90 Å", "log10_prefactor": 12.9}, {"step": "HCO* → CO* + H*", "times": "2", "rev-vdW-DF2": [-0.67, 0.53, 9.0, 9.8, 10.4], "r²SCAN+rVV10": [-0.71, 0.48, 9.5, 10.3, 10.8], "optB88-vdW": [-0.6, 0.59, 8.3, 9.2, 9.9], "RPBE": [-0.81, 0.52, 9.1, 9.9, 10.5], "bonds_at_the_saddle": "C–H 1.49 Å", "log10_prefactor": 14.5}, {"step": "C* + O* → CO*", "times": "12", "rev-vdW-DF2": [0.78, 2.29, -10.9, -6.7, -3.7], "r²SCAN+rVV10": [0.95, 2.45, -12.6, -8.1, -4.9], "optB88-vdW": [0.69, 2.28, -10.8, -6.6, -3.6], "RPBE": [0.52, 2.25, -10.5, -6.4, -3.4], "bonds_at_the_saddle": "C–O 1.76 Å", "log10_prefactor": 13.4}, {"step": "CO* + O* → CO2*", "times": "14", "rev-vdW-DF2": [1.28, 1.52, -3.3, -0.5, 1.5], "r²SCAN+rVV10": [1.24, 1.58, -4.0, -1.0, 1.0], "optB88-vdW": [1.27, 1.46, -2.7, 0.1, 2.0], "RPBE": [1.4, 1.51, -3.2, -0.4, 1.6], "bonds_at_the_saddle": "C–O 1.68 Å", "log10_prefactor": 12.9}, {"step": "CO2* → CO2(g)", "times": "14", "rev-vdW-DF2": [0.86, 0.86, 7.4, 9.0, 10.1], "r²SCAN+rVV10": [1.14, 1.14, 4.4, 6.5, 8.0], "optB88-vdW": [0.79, 0.79, 8.1, 9.6, 10.6], "RPBE": [-0.15, 0.0, 13.0, 13.1, 13.1], "log10_prefactor": 16.5}, {"step": "H* + O* → OH*", "times": "2", "rev-vdW-DF2": [0.59, 1.33, -0.3, 2.1, 3.8], "r²SCAN+rVV10": [0.61, 1.43, -1.4, 1.2, 3.0], "optB88-vdW": [0.55, 1.32, -0.2, 2.1, 3.8], "RPBE": [0.6, 1.34, -0.4, 2.0, 3.7], "bonds_at_the_saddle": "O–H 1.35 Å", "log10_prefactor": 13.8}, {"step": "2 OH* → H2O* + O*", "rev-vdW-DF2": [0.23, 0.61, 6.4, 7.5, 8.3], "r²SCAN+rVV10": [0.36, 0.72, 5.2, 6.5, 7.4], "optB88-vdW": [0.21, 0.56, 6.9, 7.9, 8.6], "RPBE": [-0.07, 0.46, 8.0, 8.8, 9.4], "bonds_at_the_saddle": "O–H 1.05 Å, H–O 1.48 Å", "log10_prefactor": 12.8}, {"step": "H2O* → H2O(g)", "rev-vdW-DF2": [0.65, 0.65, 8.6, 9.6, 10.3], "r²SCAN+rVV10": [0.78, 0.78, 7.3, 8.5, 9.4], "optB88-vdW": [0.66, 0.66, 8.5, 9.6, 10.2], "RPBE": [0.26, 0.26, 12.8, 13.1, 13.1], "log10_prefactor": 15.4}]}, {"dose": "H2", "sum": "9 H2(g) + 9 O* → 9 H2O(g)", "steps": [{"step": "H2(g) → H2*", "times": "9", "rev-vdW-DF2": [-0.53, 0.0, 5.8, 5.7, 5.7], "r²SCAN+rVV10": [-0.68, 0.0, 5.8, 5.7, 5.7], "optB88-vdW": [-0.47, 0.0, 5.8, 5.7, 5.7], "RPBE": [-0.32, 0.0, 5.8, 5.7, 5.7]}, {"step": "H2* → 2 H*, with no saddle by assumption", "times": "9", "note": "Many starts of H2* fell apart as they relaxed on the learned potential PET-MAD, so the simulation lets it split and rejoin with no saddle, beside any path that has one. DFT didn't test that.", "reaction_energy_eV": {"rev-vdW-DF2": -0.81, "r²SCAN+rVV10": -0.92, "optB88-vdW": -0.74, "RPBE": -0.74}}, {"step": "H* + O* → OH*", "times": "18", "values": "as above"}, {"step": "2 OH* → H2O* + O*", "times": "9", "values": "as above"}, {"step": "H2O* → H2O(g)", "times": "9", "values": "as above"}]}]}, "competing_reactions": {"fastest_steps_of_each_reactant_and_ligand": {"Ru(EtCp)(dmpd)*": [{"step": "Ru(EtCp)(dmpd)* → Ru(cyclo[C(CHCH3)CHCHCHCH])(dmpd)* + H*", "values": "as above"}, {"step": "Ru(EtCp)(dmpd)* → Ru(EtCp)* + dmpd*", "note": "Its top isn't a converged saddle, but is held where a learned potential's was.", "rev-vdW-DF2": [-3.43, 0.49, 8.2, 9.0, 9.6], "r²SCAN+rVV10": [-3.63, 0.44, 8.8, 9.5, 10.0], "optB88-vdW": [-3.33, 0.52, 8.0, 8.8, 9.4], "RPBE": [-3.06, 0.54, 7.7, 8.7, 9.3], "log10_prefactor": 13.4}, {"step": "Ru(EtCp)(dmpd)* → Ru(CH3C(CH2)CC(CH2)CH3)(EtCp)* + H*", "rev-vdW-DF2": [-3.09, 0.87, 6.5, 7.9, 8.9], "r²SCAN+rVV10": [-3.3, 0.92, 6.0, 7.5, 8.5], "optB88-vdW": [-2.87, 0.96, 5.6, 7.1, 8.2], "RPBE": [-2.33, 0.74, 7.9, 9.0, 9.8], "bonds_at_the_saddle": "C–H 1.60 Å", "log10_prefactor": 15.5}, {"step": "Ru(EtCp)(dmpd)* → Ru(EtCp)(dmpd)(g)", "rev-vdW-DF2": [1.8, 1.8, -1.7, 1.8, 4.1], "r²SCAN+rVV10": [2.29, 2.29, -6.8, -2.5, 0.5], "optB88-vdW": [1.74, 1.74, -1.1, 2.2, 4.6], "RPBE": [-0.75, 0.0, 13.0, 13.1, 13.1], "log10_prefactor": 17.6}], "O2*": [{"step": "O2* → 2 O*", "note": "Its lowest proposed path had no saddle. Any further barrier is the height of a pose on that path over the lowest one.", "rev-vdW-DF2": [-3.86, 0.0, 13.0, 13.1, 13.1], "r²SCAN+rVV10": [-4.11, 0.0, 13.0, 13.1, 13.1], "optB88-vdW": [-3.81, 0.0, 13.0, 13.1, 13.1], "RPBE": [-3.61, 0.0, 13.0, 13.1, 13.1], "log10_prefactor": 13.1}, {"step": "O2* → O2(g)", "rev-vdW-DF2": [2.42, 2.42, -9.1, -4.7, -1.7], "r²SCAN+rVV10": [2.37, 2.37, -8.6, -4.3, -1.3], "optB88-vdW": [2.47, 2.47, -9.6, -5.1, -2.0], "RPBE": [1.76, 1.76, -2.1, 1.1, 3.3], "log10_prefactor": 16.6}], "H2*": [{"step": "H2* → 2 H*", "rev-vdW-DF2": [-0.81, 0.03, 13.0, 13.1, 13.1], "r²SCAN+rVV10": [-0.92, 0.02, 13.0, 13.1, 13.1], "optB88-vdW": [-0.74, 0.05, 12.9, 12.9, 12.9], "RPBE": [-0.74, 0.04, 13.0, 13.0, 13.0], "bonds_at_the_saddle": "H–H 1.07 Å", "log10_prefactor": 13.3}, {"step": "H2* → H2(g)", "values": "as above"}], "dmpd*": [{"step": "dmpd* → CH3C(CH2)CC(CH2)CH3* + H*", "values": "as above"}, {"step": "dmpd* + O* → CH3C(CH2)CC(CH2)CH3* + OH*", "rev-vdW-DF2": [0.18, 1.39, -0.3, 2.1, 3.8], "r²SCAN+rVV10": [0.16, 1.48, -1.2, 1.3, 3.2], "optB88-vdW": [0.16, 1.41, -0.4, 2.0, 3.7], "RPBE": [0.18, 1.43, -0.7, 1.8, 3.5], "bonds_at_the_saddle": "C–H 1.45 Å, H–O 1.34 Å", "log10_prefactor": 14.4}], "(EtCp)*": [{"step": "(EtCp)* → cyclo[C(CHCH3)CHCHCHCH]* + H*", "rev-vdW-DF2": [-0.62, 0.0, 13.0, 13.1, 13.1], "r²SCAN+rVV10": [-0.72, 0.0, 13.0, 13.1, 13.1], "optB88-vdW": [-0.56, 0.07, 13.0, 13.1, 13.1], "RPBE": [-0.52, 0.06, 13.0, 13.1, 13.1], "bonds_at_the_saddle": "C–H 1.44 Å", "log10_prefactor": 13.1}, {"step": "(EtCp)* → cyclo[C(CH2CH2)CHCHCHCH]* + H*", "rev-vdW-DF2": [-0.31, 0.46, 9.1, 9.7, 10.1], "r²SCAN+rVV10": [-0.39, 0.47, 9.0, 9.6, 10.1], "optB88-vdW": [-0.23, 0.55, 8.1, 8.9, 9.5], "RPBE": [-0.12, 0.64, 7.1, 8.1, 8.7], "bonds_at_the_saddle": "C–H 1.56 Å", "log10_prefactor": 13.7}, {"step": "(EtCp)* + O* → cyclo[C(CHCH3)CHCHCHCH]* + OH*", "rev-vdW-DF2": [-0.03, 1.2, 1.4, 3.5, 5.0], "r²SCAN+rVV10": [-0.12, 1.29, 0.5, 2.7, 4.3], "optB88-vdW": [-0.01, 1.25, 1.0, 3.1, 4.6], "RPBE": [0.08, 1.27, 0.8, 3.0, 4.5], "bonds_at_the_saddle": "C–H 1.44 Å, H–O 1.35 Å", "log10_prefactor": 14.1}]}, "the_precursor_alone": {"about": "One dose and purge of the precursor on the clean face at 400 °C, in rev-vdW-DF2's simulation.", "gases_given_off_less_taken_up_per_nm2": {"H2(g)": 5.0, "Ru(EtCp)(dmpd)(g)": -0.59}, "left_on_each_nm2": {"C*": 4.1, "CCHCHC*": 0.59, "CCHCHCC*": 0.31, "C2*": 0.071}, "one_of_its_routes": "Ru(EtCp)(dmpd)(g) → Ru(s) + CCHCHCC* + CCHCHC* + 8 H2(g) + 5 C*", "steps": [{"step": "Ru(EtCp)(dmpd)(g) → Ru(EtCp)(dmpd)*", "values": "as above"}, {"step": "Ru(EtCp)(dmpd)* → Ru(cyclo[C(CHCH3)CHCHCHCH])(dmpd)* + H*", "values": "as above"}, {"step": "Ru(cyclo[C(CHCH3)CHCHCHCH])(dmpd)* → Ru(dmpd)* + cyclo[C(CHCH3)CHCHCHCH]*", "values": "as above"}, {"step": "Ru(dmpd)* → Ru* + dmpd*", "values": "as above"}, {"step": "dmpd* → CH3C(CH2)CC(CH2)CH3* + H*", "values": "as above"}, {"step": "CH3C(CH2)CC(CH2)CH3* → CH3C(CH)CC(CH2)CH3* + H*", "values": "as above"}, {"step": "CH3C(CH)CC(CH2)CH3* → CH3C(CH)CC(CH)CH3* + H*", "values": "as above"}, {"step": "CH3C(CH)CC(CH)CH3* → CH3C(C)CC(CH)CH3* + H*", "values": "as above"}, {"step": "cyclo[C(CHCH3)CHCHCHCH]* → cyclo[C(CHCH2)CHCHCHCH]* + H*", "values": "as above"}, {"step": "cyclo[C(CHCH2)CHCHCHCH]* → cyclo[C(CHCH)CHCHCHCH]* + H*", "values": "as above"}, {"step": "CH3C(C)CC(CH)CH3* → CH3C(C)CH* + CH3CC*", "values": "as above"}, {"step": "cyclo[C(CHCH)CHCHCHCH]* → cyclo[C(CHC)CHCHCHCH]* + H*", "values": "as above"}, {"step": "cyclo[C(CHC)CHCHCHCH]* → CHCHCHCHCCHC*", "values": "as above"}, {"step": "CHCHCHCHCCHC* → CCHCHCHCCHC* + H*", "values": "as above"}, {"step": "CCHCHCHCCHC* → CCHCCHCHCC* + H*", "values": "as above"}, {"step": "CCHCCHCHCC* → CHCCHCHCC* + C*", "values": "as above"}, {"step": "CHCCHCHCC* → CCHCHCC* + CH*", "values": "as above"}, {"step": "CH3C(C)CH* → CH3CC* + CH*", "values": "as above"}, {"step": "CH3CC* → CH3C* + C*", "times": "2", "values": "as above"}, {"step": "CH3C* → CH2C* + H*", "times": "2", "values": "as above"}, {"step": "CH2C* → CHC* + H*", "times": "2", "values": "as above"}, {"step": "2 CHC* → CCHCHC*", "rev-vdW-DF2": [-0.2, 1.27, -0.8, 1.6, 3.3], "r²SCAN+rVV10": [-0.11, 1.41, -2.3, 0.4, 2.2], "optB88-vdW": [-0.28, 1.22, -0.3, 2.0, 3.6], "RPBE": [-0.21, 1.32, -1.3, 1.1, 2.9], "bonds_at_the_saddle": "C–C 2.02 Å", "log10_prefactor": 12.8}, {"step": "CH* → C* + H*", "times": "2", "values": "as above"}, {"step": "2 H* → H2*, with no saddle by assumption", "times": "8", "values": "as above"}, {"step": "H2* → H2(g)", "times": "8", "values": "as above"}, {"step": "Ru* → Ru(s)", "values": "as above"}]}, "by_thermodynamics": {"about": "Each reactant's most favourable overall reaction by itself or with the film, whatever its rate, among the calculated solids and this network's gases, by rev-vdW-DF2's free energy at 300 °C.", "Ru(EtCp)(dmpd)": {"reaction": "Ru(EtCp)(dmpd)(g) → Ru(s) + 9 C(s) + 5 CH4(g)", "electronic energy, and free energy at 200, 300 and 400 °C with each gas at 1 bar, in eV": {"rev-vdW-DF2": [-5.27, -7.92, -8.41, -8.88], "r²SCAN+rVV10": [-5.35, -8.01, -8.5, -8.97], "optB88-vdW": [-5.42, -8.07, -8.56, -9.03], "RPBE": [-4.61, -7.27, -7.76, -8.23]}, "agreement": "The functionals agree on the sign at 300 °C, where they differ by up to 0.80 eV, or 10% of its mean size."}, "O2": {"reaction": "Ru(s) + O2(g) → RuO2(s)", "electronic energy, and free energy at 200, 300 and 400 °C with each gas at 1 bar, in eV": {"rev-vdW-DF2": [-3.52, -2.56, -2.37, -2.18], "r²SCAN+rVV10": [-3.73, -2.77, -2.58, -2.4], "optB88-vdW": [-3.79, -2.83, -2.64, -2.45], "RPBE": [-2.5, -1.54, -1.35, -1.16]}, "agreement": "The functionals agree on the sign at 300 °C, where they differ by up to 1.29 eV, or 58% of its mean size."}, "H2": "none"}, "decomposition_in_the_gas": {"method": "Single points in Gaussian bases in our DFT code, on PBE0-D3(BJ) structures, for the single steps that a search with the learned potential OrbMol-v2 found likeliest. Saddles have transition-state theory's rates, and bonds that break without one a ceiling, from rejoining at every collision. The rates are for 10 Pa of the vapour in 100 Pa of N2, and are forward ones alone, so less is lost where the products rejoin. Surfaces, chains and routes of several steps aren't counted, and can be far faster. Against 5 measured rates of silanes' and aluminium alkyls' eliminations at high pressure, the rates were off by a mean factor of 18.1 in ωB97M-V, 19.8 in PBE0-D3(BJ) and 86.0 in r²SCAN-D4. As free-energy barriers, in ωB97M-V, 8 differences between them of over 0.2 eV (0.68 on average) were 29% off, and 100% had the right sign. So ωB97M-V missed our pass mark (tenfold, with differences under 50% off and 85% right in sign). No transition metal's rate was checked, nor the slowing at low pressure. These rates aren't in the simulation.", "Ru(EtCp)(dmpd)": {"fastest_at_400_°C": "Ru(EtCp)(dmpd) → Ru(cyclo[C(CH2)CHCHCHCH])(dmpd) + CH3", "log10 of a ceiling on the calculated channels' forward rate per second at 200, 300 and 400 °C": {"ωB97M-V": [-18.6, -11.9, -7.2], "PBE0-D3(BJ)": [-16.9, -10.5, -6.0], "r²SCAN-D4": [-13.4, -7.6, -3.6], "ωB97M(2)": [-18.8, -12.1, -7.4]}}, "O2": {"fastest_at_400_°C": "O2 → 2 O", "log10 of a ceiling on the calculated channels' forward rate per second at 200, 300 and 400 °C": {"ωB97M-V": [-48.3, -38.7, -32.0], "PBE0-D3(BJ)": [-49.1, -39.4, -32.5], "r²SCAN-D4": [-51.4, -41.2, -34.1], "ωB97M(2)": [-47.9, -38.4, -31.7], "CCSD(T)": [-45.8, -36.6, -30.2]}}, "H2": {"fastest_at_400_°C": "H2 → 2 H", "log10 of a ceiling on the calculated channels' forward rate per second at 200, 300 and 400 °C": {"ωB97M-V": [-39.8, -31.6, -25.8], "PBE0-D3(BJ)": [-38.0, -30.1, -24.5], "r²SCAN-D4": [-39.4, -31.3, -25.6], "ωB97M(2)": [-39.8, -31.6, -25.8], "CCSD(T)": [-40.2, -31.9, -26.1]}}}}, "simulated_growth": {"about": "Simulated every 25 °C. Growth is the metal's atoms a nm² in the last cycle, and counts from 0.15. It's unlimited, as in chemical vapour deposition, if it's over 30 or if a dose of the precursor by itself still deposits over a quarter as much after 200 to 1,900 s of it, on the shared steps, which lack any traps or routes that this cycle's add. That deposit may then still be changing, by tenfold or more. What one reactant deposits otherwise is named at about that share, and etching is a net loss of the metal. Such rates assume an endless supply of gas. Self-limited growth needn't be saturated, since the cycle may clear the residues that stop a reactant by itself. A window is where growth is self-limited, the metal's share of the deposit is within 9 at.% of the film's, the precursor doesn't go on depositing with its residues, and no foreign solid is named. One is named only if it's favoured at the end of every dose (in unlimited growth, of the precursor's), among the elements and the incomplete set of compounds, nearly all binary, that were calculated. The face also has to hold over one atom a nm² of each of its foreign elements, even if only in whole ligands, so a solid may be favoured within a window too. Of several, the one that gains most for each of its atoms is named, though another may be more stable. All four functionals put every checked deposition from a halide, a carbonyl or RuO4 too far uphill, by about half of its enthalpy's mean size, so a lack of growth, or etching, may be false even where they agree.", "doubt": "The precursor's carbon has no sink in the model's main runs, so any that stays shuts the face, and limits the growth by assumption. A lack of deposition by the precursor alone, or a window's upper end, is therefore no sign that it's stable. In the other limit, if its carbon can also become graphite with no barrier, which may be too easy, the precursor alone first goes on depositing at 300 °C in rev-vdW-DF2. Only bare C atoms and chains become graphite, so any other fragments can jam the face, and delay that by over 100 K. RuO3 leaves as fast as its vapour pressure in the model allows at 625 to 650 °C in r²SCAN+rVV10. That rate is an upper bound, and the pressure can be several powers of ten off, so any etching, onset or end of growth there is unsure. Up to 400 °C the film is etched as RuO4 in only some functionals (325 to 400 °C in RPBE), so that may be their error. Near or below the simulated amounts of O*, DFT's layers rebuild the face or react, so their saturation is unsure, and a real face may go on reacting.", "rev-vdW-DF2": {"outcomes": {"50 to 150 °C": "no growth of Ru", "175 to 575 °C": "self-limited growth", "600 °C": "no growth of Ru", "625 to 650 °C": "etching"}, "°C": [100, 150, 200, 250, 300, 350, 400], "Ru in a cycle": [0, 0.039, 0.68, 0.81, 0.75, 0.77, 0.75], "Ru from the precursor alone, with no sink for its carbon": [0, 0, 0, 0, 0, 0, 0], "Ru from the precursor alone, if its residues can form solids, and its carbon graphite, with no barrier": [0, 0.03, 0, 0, 0.2, 5.8, 49], "C left in broken ligands by its first dose": [18, 17, 14, 11, 9.8, 8.9, 8.3], "at_150_°C_where_the_cycles_give_no_growth": {"left_on_each_nm2": {"O*": 4.5, "CCHCHC*": 3.1, "H*": 2.1, "CCHCHCCHC*": 0.83}, "most_limiting_step": "CCHCHC* → 2 CHC*, in the dose and purge of O2. Its barrier on the bare face is 1.47 eV. Made ten times faster both ways, it raises the growth a few cycles later from 0.039 to 0.17, the most of 44 tried that pile up no residue. Over the last 20 of 200 more cycles the mean growth is 0.11 with that haste, and 0.039 without."}}, "r²SCAN+rVV10": {"outcomes": {"50 to 100 °C": "no growth of Ru", "125 °C": "no growth of Ru, with solid C favoured", "150 to 175 °C": "no growth of Ru", "200 to 650 °C": "self-limited growth"}, "°C": [100, 150, 200, 250, 300, 350, 400], "Ru in a cycle": [0, 0, 0.27, 1.2, 1.1, 1.1, 1.1], "Ru from the precursor alone, with no sink for its carbon": [0, 0, 0, 0, 0, 0, 0], "Ru from the precursor alone, if its residues can form solids, and its carbon graphite, with no barrier": [0, 0, 0, 0, 0, 0.57, 5.5], "C left in broken ligands by its first dose": [19, 20, 18, 17, 15, 14, 13], "at_175_°C_where_the_cycles_give_no_growth": {"left_on_each_nm2": {"H*": 4.3, "O*": 3.5, "CCHCHC*": 3.2, "CCHCHCCHC*": 0.68}, "most_limiting_step": "CCHCHC* → 2 CHC*, in the dose and purge of O2. Its barrier on the bare face is 1.52 eV. Made ten times faster both ways, it raises the growth a few cycles later from 0.07 to 0.31, the most of 42 tried that pile up no residue. Over the last 20 of 200 more cycles the mean growth is 0.24 with that haste, and 0.07 without."}}, "optB88-vdW": {"outcomes": {"50 to 175 °C": "no growth of Ru", "200 to 500 °C": "self-limited growth", "525 to 575 °C": "no growth of Ru", "600 to 650 °C": "etching"}, "°C": [100, 150, 200, 250, 300, 350, 400], "Ru in a cycle": [0, 0.026, 0.47, 0.76, 0.6, 0.53, 0.49], "Ru from the precursor alone, with no sink for its carbon": [0, 0, 0, 0, 0, 0, 0], "Ru from the precursor alone, if its residues can form solids, and its carbon graphite, with no barrier": [0, 0, 0, 0, 1.8, 8.3, 110], "C left in broken ligands by its first dose": [18, 16, 14, 11, 8.1, 6.9, 6.3], "at_175_°C_where_the_cycles_give_no_growth": {"left_on_each_nm2": {"O*": 4.3, "CCHCHC*": 3.3, "C*": 0.5, "CCHCHCCHC*": 0.12}, "most_limiting_step": "CCHCHC* → 2 CHC*, in the dose and purge of O2. Its barrier on the bare face is 1.50 eV. Made ten times faster both ways, it raises the growth a few cycles later from 0.12 to 0.47, the most of 48 tried that pile up no residue. Over the last 20 of 200 more cycles the mean growth is 0.47 with that haste, and 0.12 without."}}, "RPBE": {"outcomes": {"50 to 275 °C": "no growth of Ru", "300 to 650 °C": "etching"}, "°C": [100, 150, 200, 250, 300, 350, 400], "Ru in a cycle": [0, 0, 0, 0, -0.22, -0.33, -0.61], "Ru from the precursor alone, with no sink for its carbon": [0, 0, 0, 0, 0, 0, 0], "Ru from the precursor alone, if its residues can form solids, and its carbon graphite, with no barrier": [0, 0, 0, 0, 0, 0, 0], "C left in broken ligands by its first dose": [0, 0, 0, 0, 0, 0, 0], "at_275_°C_where_the_cycles_give_no_growth": {"left_on_each_nm2": {"O*": 4.3}}}, "rev-vdW-DF2, if every adsorbate crowds every other": {"50 to 125 °C": "no growth of Ru, with solid RuO2 favoured", "150 to 300 °C": "no growth of Ru, with solid C favoured", "325 to 575 °C": "self-limited growth", "600 °C": "no growth of Ru", "625 to 650 °C": "etching"}}, "one_simulated_cycle": {"about": "Cycle 3 of rev-vdW-DF2's simulation at 300 °C, on each nm². Only the largest amounts are given.", "doses": [{"dose": "Ru(EtCp)(dmpd)", "gases_given_off_less_taken_up": {"H2(g)": 6.2, "Ru(EtCp)(dmpd)(g)": -0.75}, "left_after_its_purge": {"O*": 2.9, "C*": 2.5, "CCC*": 1.0, "CCHCHC*": 0.83, "CCHCHCCHC*": 0.25}}, {"dose": "O2", "gases_given_off_less_taken_up": {"O2(g)": -16, "CO2(g)": 10, "H2O(g)": 1.2}, "left_after_its_purge": {"O*": 13}}, {"dose": "H2", "gases_given_off_less_taken_up": {"H2(g)": -10, "H2O(g)": 10}, "left_after_its_purge": {"O*": 2.9}}]}, "simulated_window_up_to_400_°C": {"rev-vdW-DF2": "175 to 400 °C", "r²SCAN+rVV10": "200 to 400 °C", "optB88-vdW": "200 to 400 °C", "RPBE": "none", "agreement": "The functionals disagree on whether there is one.", "rev-vdW-DF2, if every adsorbate crowds every other": "325 to 400 °C", "what the precursor's own deposition leaves of each window if its carbon can also become graphite with no barrier": {"rev-vdW-DF2": "175 to 275 °C", "r²SCAN+rVV10": "200 to 325 °C", "optB88-vdW": "200 to 275 °C"}, "caveat": "Within rev-vdW-DF2's window, a long dose of the precursor by itself favours solid C. It might go on decomposing on that solid, which the model can't show, so a real window may end far lower.", "solids_within_a_cycle": "At 300 °C rev-vdW-DF2 favours solid C after Ru(EtCp)(dmpd), by 0.42 eV an atom; and RuO2 after O2, by 0.68 eV an atom. The model keeps such atoms on top, for another dose to remove, so a real film may be less pure, or that solid."}}